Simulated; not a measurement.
{"what": "Modifying a surface, as before an etch: H replaced by Cl, on Ge(100)-(2×1), with one H on each dimer atom", "coverage": "2 exchanges in the cell, which is 1.6 per nm², or 1/4 for each (1×1) cell of the unreconstructed face", "series": "The coverage changes, through 1, 2, 4, 6 and 8 in the cell.", "method": "Plane-wave PAW DFT in our DFT code, with a smooth cutoff centred on 570 eV, a Γ-centred 3×3 mesh, a dipole correction, and Gaussian smearing of 0.02 eV, extrapolated to zero. Slabs and gases were relaxed in r²SCAN+rVV10. RPBE, rev-vdW-DF2 and HSE06 are single points on the r²SCAN+rVV10 structures and lattice, and of those only rev-vdW-DF2 has dispersion. The cell keeps the untreated lattice, so a modified layer can be strained. Energies have no zero-point, thermal or spin–orbit terms, and none is a barrier. Each slab's energy had a search for lower electronic states, spin-polarised ones included (a lighter one in HSE06). Each gas is the lowest of a few shapes, in each functional's own lowest spin, which needn't be the measured ground state.", "starting_surface": "Ge₅₆H₂₄, over 128.0 Å². The slab was cut from the bulk crystal, with 7 atomic layers and an H-capped back. The lowest 2 layers and their H are held.", "search": "Basin hopping with short anneals, on the learned potentials PET-MAD-XS and PET-MAD-S (1.6), which have no spin, tried 6,961 structures, with the added atoms on the surface, in its bonds and beneath it. The lowest structures on like materials and with other added elements were also tried here, first on a learned potential. The surface's own atoms could move, but none was added or lost beyond the exchange, which fixes only the net composition. A structure didn't count if a molecule had come off (but for a hydride that hydrogen bonds hold), if two like added atoms had bonded, if one lay among the held atoms, or if it stood over 6 Å above the starting top. DFT calculated 6 of them and relaxed 4, with PET-MAD-S choosing the optimiser's steps. The lowest in this cell needn't be the real surface's form, nor one that it can reach.", "known_errors": "This kind's check against measurements passed for structures, and missed for energies and levels. In r²SCAN+rVV10, 25 bond lengths of adatoms on metals, Si and Ge were off by a mean 1.3% (0.03 Å), and the commonest site was right in all 30 layers, though for I on Ni(100) the lowest structure was a rebuilt one, and not the measured overlayer. It overbound H, O, Cl and I on metals by a mean 12% of the bond to the free atom (0.41 eV in 14 cases, against a mark of 8%), and by 28% in the four with a halogen. On those 14, rev-vdW-DF2 erred by 12% and RPBE by 5%. They take the lowest calculated coverage, which can be below the measured one. In r²SCAN+rVV10, eight changes of a work function, ionisation energy or electron affinity were off by a mean 38% (0.51 eV, against a mark of 25%), and 11 of 12 measured signs were right. The largest error was 87% (2.6 eV), for O on diamond, where the search found a rebuilt layer that the real surface needn't have. No binding energy was checked on a semiconductor. Against nine measured enthalpies of reactions among main-group gases, the bare electronic energies were off by a mean 2% (0.16 eV) in r²SCAN+rVV10, 8% in RPBE, 5% in rev-vdW-DF2 and 2% in HSE06. Against four of tungsten's fluorides, which also lack spin–orbit coupling, r²SCAN+rVV10 overbound by a mean 7% (0.9 eV). Removal energies haven't been checked against measurements, and aren't etch rates. They can jump by several eV between coverages, with how well the hole heals. Of about 1,600 whose remaining atoms another calculation also reached, a fifth were over 10% lower with the rest in its lowest known form. RPBE's removal energies can be far below the others'. In one test each on Si, TiN and HfO₂, relaxing the slabs in RPBE at its own volume raised them by 1, 5 and 19% (up to 0.65 eV), which closed under a fifth of that difference. A second search, twice as hard and from another seed, ended over 0.05 eV a cell above or below the first in 3 of 78 plain overlayers, and in 33 of 76 rebuilt layers. Those 33 differed by a median 3% of the mean reaction energy (0.04 eV), and four by over 10%. On the same structures and one k-point, VASP differed from our DFT code by a mean 0.7% in both 173 reaction energies (0.01 eV) and 100 removal energies (0.03 eV).", "lowest_structure_in_r²SCAN+rVV10": "The added atoms lie on the surface, and break none of its back bonds.", "reaction_energies_eV (negative is downhill)": [{"reaction": "H(surface) + HCl(g) → Cl(surface) + H₂(g)", "mean_from_the_starting_surface": {"r²SCAN+rVV10": -0.7, "RPBE": -0.57, "rev-vdW-DF2": -0.74, "HSE06": -0.52}, "methods_on_its_sign": "they agree", "mean_from_1_to_2_in_the_cell": {"r²SCAN+rVV10": -0.7, "RPBE": -0.62, "rev-vdW-DF2": -0.77, "HSE06": -0.53}}, {"reaction": "H(surface) + 1/2 Cl₂(g) → Cl(surface) + 1/2 H₂(g)", "mean_from_the_starting_surface": {"r²SCAN+rVV10": -1.66, "RPBE": -1.48, "rev-vdW-DF2": -1.6, "HSE06": -1.5}, "methods_on_its_sign": "they agree"}], "taking_off_an_atom": {"about": "The energy to take one atom of the surface into the gas, alone or with ligands from within 5 Å. PET-MAD-S ranked up to 12 unlike atoms that have enough within that reach, mostly with only their own and the nearest others, and DFT relaxed what the easiest of those left behind. That had no further search, so each value is an upper bound on its reaction's energy in this cell. A lone atom was taken from a modified site. Bonds and moves are net changes, since a like atom can drop into the hole. Only these products were tried.", "from_this_surface": [{"leaves_as": "GeCl(g)", "its_unpaired_electrons_in_r²SCAN+rVV10": 1, "energy_eV": {"r²SCAN+rVV10": 5.12, "RPBE": 3.8, "rev-vdW-DF2": 4.42, "HSE06": 4.89}, "methods_on_the_sign": "they agree", "bonds_cut": {"Ge–Ge": 3}, "its_ligands": "It had 1 of its 1 ligand already.", "atoms_tried": 4, "largest_move_of_the_rest_Å": 1.41}, {"leaves_as": "GeCl₂(g)", "its_unpaired_electrons_in_r²SCAN+rVV10": 0, "energy_eV": {"r²SCAN+rVV10": 4.62, "RPBE": 3.2, "rev-vdW-DF2": 3.88, "HSE06": 4.31}, "methods_on_the_sign": "they agree", "bonds_cut": {"Ge–Ge": 3, "Ge–H": 1, "Ge–Cl": 2}, "net_bonds_gained_by_the_rest": {"Ge–H": 1}, "its_ligands": "It had none of its 2 ligands, and took 2 from other atoms.", "atoms_tried": 1, "largest_move_of_the_rest_Å": 2.02, "with_the_rest_in_its_lowest_known_form": {"about": "Another calculation reached a lower structure of the remaining atoms, by taking GeI₂ off the surface with H replaced by I (2 in the cell). Getting there from this one may take several hops, which weren't calculated.", "energy_eV": {"r²SCAN+rVV10": 4.0, "RPBE": 2.44, "rev-vdW-DF2": 3.06, "HSE06": 3.63}}}], "from_the_starting_surface": [{"leaves_as": "GeH(g)", "its_unpaired_electrons_in_r²SCAN+rVV10": 1, "energy_eV": {"r²SCAN+rVV10": 5.78, "RPBE": 4.53, "rev-vdW-DF2": 5.07, "HSE06": 5.62}, "methods_on_the_sign": "they agree", "bonds_cut": {"Ge–Ge": 3}, "its_ligands": "It had 1 of its 1 ligand already.", "atoms_tried": 3, "largest_move_of_the_rest_Å": 1.47, "with_the_rest_in_its_lowest_known_form": {"about": "Another calculation reached a lower structure of the remaining atoms, by taking GeI off the surface with H replaced by I (1 in the cell). Getting there from this one may take several hops, which weren't calculated.", "energy_eV": {"r²SCAN+rVV10": 5.58, "RPBE": 4.3, "rev-vdW-DF2": 4.84, "HSE06": 5.41}}}]}, "the_modified_layer": {"about": "All in r²SCAN+rVV10, as means over each group. For the surface's own atoms, two numbers are the values before and after the modification. Bonds are judged by distance. A back bond joins two of the starting surface's atoms, other than H and terminal groups, and counts as broken once it's 25% longer or another atom has gone into it. ICOHP (more negative for a stronger covalent bond, and not a bond energy) and the bond order ICOBI come from our DFT code's own, still provisional projection, and compare only between bonds of the same elements. Bader's charges are left out where their basins are in doubt. Löwdin's depend on the projection, and show only trends.", "added_atoms": [{"atoms": "2 Cl, bonded to 1 Ge", "height_over_those_Å": 2.04, "Bader_charge_e": -0.57, "Löwdin_charge_e": -0.27, "Cl–Ge": {"length_Å": 2.189, "ICOHP_eV": -6.05, "ICOBI": 0.85}}], "lowest_and_highest_added_atom_over_the_starting_top_Å": [0.54, 0.54], "mean_distance_to_the_nearest_like_added_atom_Å": {"Cl": 8.0}, "the_surface's_atoms": [{"atoms": "2 Ge, bonded to 1 Cl of the added atoms", "rise_Å": -0.06, "Bader_charge_e": [0.31, 0.46], "change_of_Löwdin_charge_e": 0.21, "back_bonds_an_atom": {"before": 3.0, "kept": 3.0}, "kept_back_bonds": {"to": "Ge", "length_Å": [2.463, 2.469], "ICOHP_eV": [-5.08, -5.03], "ICOBI": [0.9, 0.859]}}], "broken_back_bonds_in_the_cell": 0}, "levels_eV": {"about": "The edges are the highest filled and lowest empty levels on the mesh, from the vacuum over the top face. The whole slab's are often states of its untreated back, so the upper half's take only levels with a third or more of their weight above about the starting slab's middle, and can jump by 1 eV or more as a level crosses that share. They are a thin slab's, which may be surface states, and aren't the bulk's ionisation energy or electron affinity.", "edges": {"r²SCAN+rVV10": {"before": {"whole_slab": [-4.92, -3.54], "upper_half": [-4.92, -3.54]}, "after": {"whole_slab": [-5.49, -4.11], "upper_half": [-5.49, -4.11]}}, "HSE06": {"before": {"whole_slab": [-5.09, -3.35], "upper_half": [-5.09, -3.35]}, "after": {"whole_slab": [-5.69, -3.93], "upper_half": [-5.69, -3.93]}}}, "rise_of_the_vacuum_level_over_the_held_atoms'_potential": {"r²SCAN+rVV10": 0.59, "RPBE": 0.57, "rev-vdW-DF2": 0.56, "HSE06": 0.62}}, "other_structures": {"others_that_r²SCAN+rVV10_relaxed_to_within_0.01_to_0.2_eV_a_cell": 1, "some_with_other_sites_or_bonds (which needn't be the next lowest)": [{"r²SCAN+rVV10_energy_above_this_one_eV_a_cell": 0.39, "added_atoms": "2 Cl bonded to 1 Ge. Broken bonds of the surface's own: 2. New ones: 2."}]}, "structure": {"about": "Relaxed in r²SCAN+rVV10, in Cartesian Å, and without its 52 deepest atoms.", "cell": [[11.313, 0.0, 0.0], [0.0, 11.313, 0.0], [0.0, 0.0, 30.0]], "added": ["Cl 5.65 5.67 13.25", "Cl 11.30 0.01 13.25"], "others": ["H 2.66 8.66 12.73", "H 8.31 3.00 12.73", "H 11.17 5.80 12.72", "H 5.51 0.15 12.72", "H 8.63 8.34 12.72", "H 2.97 2.69 12.72", "Ge 9.02 7.95 11.29", "Ge 3.36 2.29 11.29", "Ge 5.13 0.53 11.29", "Ge 10.78 6.19 11.29", "Ge 7.97 3.34 11.28", "Ge 2.32 9.00 11.28", "Ge 6.20 5.11 11.21", "Ge 0.55 10.77 11.21", "Ge 4.17 9.98 10.02", "Ge 6.99 1.49 10.02", "Ge 9.82 4.33 10.02", "Ge 1.33 7.15 10.02", "Ge 4.30 4.15 10.00", "Ge 7.17 7.01 10.00", "Ge 9.96 9.80 10.00", "Ge 1.51 1.36 10.00", "Ge 2.82 5.66 8.71", "Ge 5.66 8.49 8.71", "Ge 8.48 11.31 8.71", "Ge 0.00 2.84 8.71"]}, "run_times": ["r²SCAN+rVV10 relaxation of the starting surface in our DFT code, with other functionals' single points (80 atoms): 1,788 s on 16 vCPUs (Intel Xeon).", "r²SCAN+rVV10 relaxations of a gas in our DFT code, with other functionals' single points, 6 runs (2 to 3 atoms): 29 to 582 s each on 8 vCPUs (AMD EPYC).", "relaxations with the treatment undone, on the learned potential PET-MAD-S (1.6): 68 s on 16 vCPUs (Intel Xeon).", "r²SCAN+rVV10 relaxations of the surfaces that products leave behind, in our DFT code, with other functionals' single points, 2 runs (78 atoms): 7,076 to 8,204 s each on 16 vCPUs (Intel Xeon).", "HSE06 single points in our DFT code, from r²SCAN+rVV10's states, 2 runs (80 atoms): 100 to 128 s each on one H100.", "a look for atoms to remove, on the learned potential PET-MAD-S (1.6), 2 runs: 37 to 40 s each on 16 vCPUs (Intel Xeon).", "basin hopping on the learned potentials PET-MAD-XS and PET-MAD-S (1.6), 2 runs (80 atoms): 628 to 654 s each on 16 vCPUs (Intel Xeon).", "r²SCAN+rVV10 relaxations of a coverage's candidates in our DFT code, with other functionals' single points (80 atoms): 1,221 s on 16 vCPUs (AMD EPYC).", "relaxations with a learned potential, and not DFT, 3 runs (80 atoms): 1 s each on one shared H100."]}